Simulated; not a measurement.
{"formula": "CuAsS2", "space_group": "Pna2_1", "property": "effective masses", "method": {"name": "r²SCAN without spin–orbit coupling or phonons, as the bare bands' conductivity masses, averaged over each edge's carriers at 300 K", "program": "The DFT code and BoltzTraP2 26.3.1"}, "notes": ["A carrier's mass is the harmonic mean over directions.", "The distance to the next band is the least at one k-point, among the states within 0.1 eV of the edge.", "The remaining notes are on the crystal's structure and ground state.", "r²SCAN puts Cu's and Ag's filled d levels too high, so such a compound's gap is typically 0.6 to 1.1 eV too narrow, and can close."], "caution": "Some of these results are doubtful; see the notes after them.", "values": {"electron_mass_mₑ": 0.72, "electron_masses_by_direction_mₑ": {"along a": 0.48, "along c": 0.82, "along b": 1.2}, "electron_density_of_states_mass_mₑ": 0.69, "effective_density_of_conduction_states_at_300_K_per_cm3": 1.4e+19, "conduction_bottom_at": "Γ", "distance_to_the_next_conduction_band_eV": 0.48, "hole_mass_mₑ": 1.2, "hole_masses_by_direction_mₑ": {"along c": 0.76, "along a": 1.1, "along b": 6.2}, "hole_density_of_states_mass_mₑ": 1.8, "effective_density_of_valence_states_at_300_K_per_cm3": 5.9e+19, "valence_top_at": "Γ", "distance_to_the_next_valence_band_eV": 0.0}, "structure": {"cell": {"a": 7.099, "b": 7.97, "c": 5.985}, "sites": [["Cu", "4a", 0.0396, 0.1261, 0], ["As", "4a", 0.1502, 0.6246, 0.0094], ["S", "4a", 0.0237, 0.1437, 0.3764], ["S", "4a", 0.1707, 0.6883, 0.3633]], "relaxed_in": "r²SCAN", "starting_structure": "a calculated one from the Alexandria database"}, "ground_state": {"method": "r²SCAN", "program": "dft", "energy_above_hull_meV_per_atom": 101, "magnetic_order": "none"}, "notes_on_the_results": {"notes": ["The gap of these bands, 0.48 eV, is well under HSE06's with spin–orbit coupling, 1.11, so their edges may be other states than the real ones, or have other shapes.", "The remaining notes are on the crystal's structure and ground state.", "Another structure of this formula, one built by analogy with a form of CuSbS₂, in space group Pnma, lies 45 meV per atom below the crystal."], "on_the_method": {"known_error": "These bands' gap is far from HSE06's, which our tests don't cover, and a light band's mass can then be off by a factor of two or more."}}, "run_times": {"this_property": ["r²SCAN single point with band energies, 6 runs (16 atoms, 72 k-points): from 15 s (bands at 39 k-points) to 64 s (bands at 158 k-points) on 16 vCPUs (Intel Xeon), summing to 3.7 min.", "BoltzTraP2, band interpolation and Boltzmann transport (16 atoms, 6 bands, 530 irreducible k-points): 12 s on 4 vCPUs (AMD EPYC).", "Together these used 59 vCPU-minutes."]}}